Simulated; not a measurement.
{"formula": "NiPt2S4", "space_group": "Fd-3m", "property": "Bader charges", "method": {"name": "r²SCAN, with Bader's analysis of the density", "program": "our DFT code", "known_error": "In our tests on over 100 crystals, our DFT code's and VASP's mean charges of an element differed by 0.01 e in the median, and by about 0.3 e at most, in perchlorates, where our DFT code's match a calculation with all the electrons."}, "notes": ["A Bader charge is not an oxidation state: in a salt it's usually smaller, and in an alloy it also counts how the atoms share the space.", "Our own script averages the atoms' charges, and gives any maximum of the density on a bond between two like atoms of a non-metal or metalloid to those atoms.", "The values leave out spin–orbit coupling."], "caution": "The crystal's structure or ground state is in some doubt; see the notes after the results.", "structure": {"origin_choice": 2, "cell": {"a": 9.801}, "sites": [["Ni", "8a", 0.125, 0.125, 0.125], ["Pt", "16d", 0.5, 0.5, 0.5], ["S", "32e", 0.2548, 0.2548, 0.2548]], "relaxed_in": "r²SCAN", "starting_structure": "a calculated one from the Alexandria database"}, "values": {"mean_charges_e": {"Ni": 0.49, "Pt": 0.51, "S": -0.38}, "mean_basin_volumes_Å3": {"Ni": 13.5, "Pt": 15.5, "S": 18.3}}, "ground_state": {"method": "r²SCAN", "program": "our DFT code", "energy_above_hull_meV_per_atom": 43, "magnetic_order": "none"}, "notes_on_the_results": {"notes": ["The remaining notes are on the crystal's structure and ground state.", "In r²SCAN, a gap as narrow as this crystal's is often half the real one, or less."]}, "run_times": {"this_property": ["Our DFT code, r²SCAN single point with Bader charges (14 atoms, 6×6×6 k-mesh): 20 s on 4 vCPUs (AMD EPYC)."]}}